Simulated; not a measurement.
{"formula": "CrTiGeO6", "space_group": "P4_2nm", "property": "Bader charges", "method": {"name": "r²SCAN+U (U = 1 eV on Cr and 1.4 eV on Ti), with Bader's analysis of the density", "program": "our DFT code", "known_error": "In our tests on over 100 crystals, our DFT code's and VASP's mean charges of an element differed by 0.01 e in the median, and by about 0.3 e at most, in perchlorates, where our DFT code's match a calculation with all the electrons."}, "notes": ["A Bader charge is not an oxidation state: in a salt it's usually smaller, and in an alloy it also counts how the atoms share the space.", "Our own script averages the atoms' charges, and gives any maximum of the density on a bond between two like atoms of a non-metal or metalloid to those atoms.", "The remaining notes are on the crystal's structure and ground state.", "r²SCAN+U can choose the wrong magnetic order, or give one to a crystal that really has none."], "structure": {"cell": {"a": 4.471, "c": 8.789}, "sites": [["Cr", "2a", 0, 0, 0], ["Ti", "2a", 0, 0, 0.3283], ["Ge", "2a", 0, 0, 0.6669], ["O", "4c", 0.1911, 0.1911, 0.8318], ["O", "4c", 0.199, 0.199, 0.5049], ["O", "4c", 0.2011, 0.2011, 0.1658]], "relaxed_in": "r²SCAN+U (U = 1 eV on Cr and 1.4 eV on Ti)", "starting_structure": "a calculated one from the Alexandria database"}, "values": {"mean_charges_e": {"Cr": 2.12, "Ti": 2.43, "Ge": 2.57, "O": -1.19}, "mean_basin_volumes_Å3": {"Cr": 6.8, "Ti": 6.7, "Ge": 6.0, "O": 11.4}}, "ground_state": {"method": "r²SCAN+U", "program": "our DFT code", "energy_above_hull_meV_per_atom": 49, "magnetic_order": "antiferromagnetic"}, "notes_on_the_results": {"notes": ["The remaining notes are on the crystal's structure and ground state.", "In our tests on oxides of tetravalent or pentavalent Cr, so narrow a gap in r²SCAN with a U was typically a quarter of HSE06's. So it may be several times too narrow, though the only one that we could set against measurement was too wide."]}, "run_times": {"this_property": ["Our DFT code, r²SCAN+U single point with Bader charges (36 atoms, 144 k-points, spin-polarised): 41 s on 16 vCPUs (AMD EPYC)."]}}